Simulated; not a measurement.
{"material": "amorphous SiO₂/largely crystalline HfO₂ with an oxide layer of 75% Mo and 25% Ti", "family": "dipole layers between amorphous silica and largely crystalline hafnia", "design": {"dopant": "Mo", "codopant": "Ti", "share": 25}, "added_cations_1e14_per_cm2": {"Mo": 5.44, "Ti": 1.81}, "method": "Learned potentials made this structure. NEP89 quenched the two films, and PET-MAD relaxed them, and then, with every mass set to 25 u, melted the middle of the stack at 5000 K, held it at 3200 K for 4.5 ps, cooled it to 1400 K in 9 ps and then to 100 K, and relaxed it. r²SCAN at 500 eV (PAW, Γ point, dipole correction) then relaxed it for up to 12 steps, towards 0.12 eV/Å. Atoms tagged 0 stayed where the potentials put them, and those tagged 2 moved as one body. The undoped stacks' and crystalline oxides' values were calculated beforehand in the DFT code, with the same PAW files. A threshold shift is the vacuum step of a blank, which is the same stack with a layer of HfO₂, less this stack's.", "check_against_measurements": "This method missed its check: for six elements, differences between mean shifts were 0.32 V off, where 0.25 was allowed and predicting no change gives 0.44. That supports a large change's direction, and not its size. The other quantities are unchecked. No measured shift was compared for Mo. Measured with Ti alone, in other stacks: about +0.25 V for 1 nm of its oxide (Maeng et al., Applied Physics Letters 96, 082905, 2010).", "limits": "There is no silicon channel, gate metal or fixed charge, and the layer was put at the interface by hand. The potentials have no explicit long-range electrostatics. PET-MAD's energies favour large dipoles more than r²SCAN's do, so it probably exaggerates differences between layers. The slab's free faces can set its gap. The melt's height is fixed by an assumed volume for each oxide, which the added thickness mostly repeats.", "note": "This is one small glass. Its step scatters from glass to glass by 0.6 to 1.2 V, depending on the layer, so only the mean of many is a prediction. A state's shares are as the DFT code divides it among the atoms, and another division would give other shares.", "zero_of_the_shifts": "The blank only adds HfO₂ to HfO₂, which should shift nothing, yet its vacuum step lies 0.26 ± 0.05 V from that of the stack with no layer, for an unknown cause. So the zero of these shifts is unsure by about that much, and those from the blank were mostly more negative than the measured ones.", "threshold_shift_of_all_cells_V": {"mean": -0.298, "standard_error": 0.073, "cells": 119, "mean_from_the_stack_with_no_layer": -0.015}, "r2SCAN": {"vacuum_step_hafnia_less_silica_eV": -0.758, "slab_gap_eV": 2.33, "highest_filled_state_shares": {"O": 0.95, "Si": 0.0, "Hf": 0.05, "Mo": 0.0, "Ti": 0.0}, "lowest_empty_state_shares": {"O": 0.33, "Si": 0.0, "Hf": 0.02, "Mo": 0.47, "Ti": 0.18}, "threshold_shift_V": -0.009, "largest_force_left_eV_per_angstrom": 0.071, "dopants": {"Mo": {"effective_coordination_number": 3.94, "oxygen_bond_angstrom": 1.782, "share_of_its_oxygens_on_Si": 0.09, "share_of_its_oxygens_on_Hf": 0.48}, "Ti": {"effective_coordination_number": 4.54, "oxygen_bond_angstrom": 1.884, "share_of_its_oxygens_on_Si": 0.2, "share_of_its_oxygens_on_Hf": 0.6}}, "Si_O_Si_bridges": 46, "oxygens_on_one_Si": 4, "O_O_bonds": 0}, "structure_from_the_learned_potentials": {"cell_angstrom": [10.5, 10.5, 31.0], "elements": "O Si Si O O Si Si O O Si O O O O O O Si Si O O O O O Si O O O O O Si O O Si Si Si O O O O O Si O Si O O Si O Si O O O O O O Si Si Si O Si O Si O O O O O Si Si Si O O O O O Hf O O O O O Hf O Hf O Hf O O O O Hf O O O O O Hf O Hf Hf O Hf O O Hf Hf O O O O Hf O O Hf O O Hf Hf O Hf Hf O Hf Hf O O O Hf O O O O Hf O Hf O O Hf Hf O O O O O O O Mo O Mo Mo O O O O Ti O O O Ti Mo O O O O O O O O Mo O O Mo O O O", "tags": "100010010110110111110011000011111010011100101100100110011100101100100111222212212121221211222221122221211212112212211212111111212112211222111111111111111111111111111111111111", "positions_angstrom": [[1.612, 3.192, 11.244], [0.858, 0.258, 6.886], [0.683, 7.931, 6.538], [0.767, 7.976, 8.169], [8.96, 2.779, 12.905], [5.648, 7.048, 6.793], [1.409, 3.101, 6.952], [4.55, 8.52, 11.33], [6.904, 7.275, 5.741], [3.618, 0.929, 11.706], [0.437, 9.153, 12.502], [8.52, 2.298, 8.414], [6.533, 9.269, 12.773], [5.15, 0.535, 11.482], [2.857, 6.079, 8.258], [2.741, 10.254, 12.36], [3.214, 6.389, 13.582], [8.102, 1.477, 12.427], [8.973, 7.811, 11.527], [1.944, 8.695, 10.401], [10.346, 3.455, 6.693], [1.143, 9.414, 6.004], [3.824, 2.946, 15.603], [9.639, 9.283, 11.559], [4.306, 6.373, 6.137], [8.108, 4.556, 7.192], [7.948, 8.412, 7.825], [8.141, 2.042, 5.941], [8.861, 0.07, 12.15], [7.998, 2.865, 9.831], [8.159, 5.264, 12.001], [1.9, 5.677, 10.677], [5.05, 6.989, 11.511], [8.178, 8.204, 6.205], [5.788, 9.567, 11.334], [1.36, 10.481, 8.409], [1.685, 6.778, 6.011], [3.058, 1.361, 10.25], [6.529, 9.49, 9.874], [2.428, 7.597, 12.851], [8.206, 0.493, 6.494], [6.148, 6.028, 7.941], [9.266, 4.1, 12.012], [6.993, 0.261, 7.589], [2.56, 4.956, 13.155], [1.955, 8.886, 12.022], [1.627, 2.932, 8.538], [8.802, 3.104, 7.018], [10.031, 9.601, 10.017], [5.395, 8.51, 7.522], [6.852, 3.969, 9.444], [9.328, 3.561, 10.475], [4.455, 6.183, 10.292], [9.749, 0.4, 7.009], [2.838, 5.842, 6.664], [2.451, 2.803, 9.901], [8.083, 6.562, 11.036], [4.718, 6.396, 12.968], [6.639, 9.308, 8.258], [1.596, 1.596, 6.318], [1.564, 4.672, 11.909], [2.412, 4.269, 6.379], [6.597, 7.076, 11.222], [7.441, 1.86, 10.974], [9.667, 7.594, 6.015], [8.064, 9.692, 5.5], [3.184, 5.473, 9.692], [0.899, 9.18, 9.26], [7.376, 5.182, 8.51], [8.317, 6.117, 9.48], [0.095, 4.842, 12.51], [3.612, 3.908, 9.695], [4.545, 6.592, 23.689], [4.215, 8.341, 25.5], [3.066, 10.092, 25.074], [7.024, 4.842, 25.454], [8.353, 8.335, 21.643], [9.468, 8.344, 25.497], [7.067, 10.095, 23.494], [3.201, 8.289, 21.754], [0.403, 1.342, 23.968], [0.649, 9.931, 16.082], [5.66, 4.841, 23.975], [6.273, 1.489, 17.661], [3.07, 3.091, 25.072], [1.772, 4.847, 25.45], [1.104, 2.11, 14.98], [7.072, 6.586, 23.492], [8.636, 1.292, 21.869], [7.224, 10.136, 21.344], [4.543, 3.092, 23.681], [4.541, 10.094, 23.689], [9.794, 6.595, 23.684], [1.77, 1.342, 25.44], [9.467, 4.847, 25.5], [1.961, 9.86, 21.388], [3.334, 6.58, 19.87], [8.323, 6.592, 25.077], [5.658, 1.344, 23.979], [9.465, 1.338, 25.496], [8.321, 3.093, 25.082], [6.008, 1.327, 21.787], [1.817, 3.096, 23.488], [1.837, 3.299, 21.326], [4.479, 4.828, 20.202], [7.073, 3.092, 23.496], [8.414, 4.71, 21.331], [9.793, 3.096, 23.692], [3.203, 6.569, 15.169], [9.836, 1.288, 20.318], [9.787, 10.092, 23.679], [7.026, 8.341, 25.446], [7.49, 3.297, 18.071], [1.817, 10.089, 23.487], [1.822, 6.591, 23.487], [7.137, 2.992, 21.324], [7.274, 6.53, 21.337], [4.212, 1.346, 25.5], [4.571, 8.219, 20.163], [3.069, 6.591, 25.075], [0.619, 4.928, 21.844], [1.635, 9.798, 18.064], [1.974, 6.558, 21.382], [6.143, 3.697, 19.534], [0.6, 10.085, 19.863], [9.024, 2.345, 16.723], [0.408, 4.846, 23.973], [3.766, 0.288, 17.566], [1.774, 8.344, 25.444], [8.601, 9.386, 14.994], [0.605, 8.377, 21.768], [8.321, 10.091, 25.076], [7.023, 1.346, 25.455], [9.714, 8.288, 20.104], [5.859, 8.495, 21.765], [4.214, 4.838, 25.495], [0.407, 8.345, 23.969], [5.655, 8.343, 23.976], [10.366, 8.597, 18.014], [4.081, 5.634, 17.658], [5.81, 6.573, 19.995], [1.082, 1.306, 21.72], [8.569, 6.679, 19.788], [0.13, 7.345, 15.344], [8.173, 2.236, 19.638], [7.218, 6.386, 16.03], [8.275, 7.554, 16.906], [5.448, 10.438, 17.712], [2.962, 1.92, 14.583], [0.953, 1.31, 17.939], [7.944, 6.154, 14.535], [3.369, 0.343, 15.007], [0.523, 6.544, 19.915], [6.997, 10.001, 14.392], [5.614, 7.159, 15.712], [6.017, 9.941, 15.982], [0.188, 3.188, 20.095], [9.78, 5.04, 20.039], [0.298, 2.406, 16.652], [5.86, 4.723, 21.842], [6.893, 4.781, 16.766], [0.799, 3.955, 17.025], [9.006, 4.488, 18.522], [3.558, 2.135, 12.818], [3.259, 3.213, 19.978], [2.457, 8.051, 17.278], [2.998, 9.605, 19.633], [3.933, 7.112, 16.835], [4.919, 8.302, 17.9], [8.629, 10.086, 19.844], [9.914, 8.627, 16.137], [3.146, 4.925, 21.772], [7.152, 1.178, 13.719], [5.847, 9.958, 19.497]]}, "structure_after_r2SCAN": {"cell_angstrom": [10.5, 10.5, 31.0], "elements": "O Si Si O O Si Si O O Si O O O O O O Si Si O O O O O Si O O O O O Si O O Si Si Si O O O O O Si O Si O O Si O Si O O O O O O Si Si Si O Si O Si O O O O O Si Si Si O O O O O Hf O O O O O Hf O Hf O Hf O O O O Hf O O O O O Hf O Hf Hf O Hf O O Hf Hf O O O O Hf O O Hf O O Hf Hf O Hf Hf O Hf Hf O O O Hf O O O O Hf O Hf O O Hf Hf O O O O O O O Mo O Mo Mo O O O O Ti O O O Ti Mo O O O O O O O O Mo O O Mo O O O", "tags": "100010010110110111110011000011111010011100101100100110011100101100100111222212212121221211222221122221211212112212211212111111212112211222111111111111111111111111111111111111", "positions_angstrom": [[1.596, 3.243, 11.224], [0.858, 0.258, 6.886], [0.683, 7.931, 6.538], [0.767, 7.976, 8.169], [9.089, 2.766, 12.85], [5.648, 7.048, 6.793], [1.409, 3.101, 6.952], [4.568, 8.518, 11.351], [6.904, 7.275, 5.741], [3.654, 0.97, 11.664], [0.474, 9.189, 12.494], [8.52, 2.298, 8.414], [6.577, 9.307, 12.745], [5.172, 0.541, 11.423], [2.857, 6.079, 8.258], [2.793, 10.312, 12.384], [3.228, 6.414, 13.597], [8.174, 1.494, 12.404], [9.024, 7.776, 11.541], [1.965, 8.744, 10.407], [10.346, 3.455, 6.693], [1.143, 9.414, 6.004], [4.234, 3.505, 15.248], [9.664, 9.261, 11.563], [4.306, 6.373, 6.137], [8.108, 4.556, 7.192], [7.948, 8.412, 7.825], [8.141, 2.042, 5.941], [8.872, 0.052, 12.145], [8.016, 2.883, 9.823], [8.141, 5.215, 11.971], [1.969, 5.733, 10.694], [5.075, 6.985, 11.505], [8.178, 8.204, 6.205], [5.804, 9.568, 11.325], [1.36, 10.481, 8.409], [1.685, 6.778, 6.011], [3.031, 1.362, 10.223], [6.542, 9.469, 9.868], [2.467, 7.644, 12.87], [8.206, 0.493, 6.494], [6.148, 6.028, 7.941], [9.304, 4.11, 11.966], [6.993, 0.261, 7.589], [2.538, 4.978, 13.18], [2.003, 8.938, 12.032], [1.627, 2.932, 8.538], [8.802, 3.104, 7.018], [10.028, 9.58, 10.016], [5.395, 8.51, 7.522], [6.852, 3.969, 9.444], [9.359, 3.588, 10.426], [4.519, 6.202, 10.249], [9.749, 0.4, 7.009], [2.838, 5.842, 6.664], [2.45, 2.819, 9.897], [8.097, 6.551, 11.05], [4.712, 6.361, 12.938], [6.639, 9.308, 8.258], [1.596, 1.596, 6.318], [1.576, 4.72, 11.896], [2.412, 4.269, 6.379], [6.627, 7.098, 11.264], [7.49, 1.877, 10.97], [9.667, 7.594, 6.015], [8.064, 9.692, 5.5], [3.228, 5.491, 9.689], [0.899, 9.18, 9.26], [7.376, 5.182, 8.51], [8.308, 6.121, 9.484], [0.095, 4.925, 12.446], [3.619, 3.92, 9.699], [4.626, 6.79, 23.514], [4.296, 8.539, 25.324], [3.148, 10.29, 24.898], [7.105, 5.04, 25.278], [8.445, 8.532, 21.479], [9.55, 8.542, 25.322], [7.148, 10.293, 23.319], [3.283, 8.494, 21.611], [0.484, 1.54, 23.792], [0.951, 9.927, 15.867], [5.741, 5.039, 23.8], [6.356, 1.65, 17.468], [3.151, 3.289, 24.896], [1.853, 5.045, 25.274], [1.43, 2.514, 14.928], [7.154, 6.784, 23.317], [8.71, 1.505, 21.692], [7.314, 10.331, 21.19], [4.624, 3.29, 23.505], [4.622, 10.292, 23.514], [9.875, 6.793, 23.509], [1.852, 1.54, 25.264], [9.549, 5.045, 25.325], [2.045, 10.061, 21.222], [3.417, 6.799, 19.716], [8.404, 6.79, 24.902], [5.739, 1.542, 23.803], [9.547, 1.536, 25.32], [8.402, 3.291, 24.907], [6.082, 1.524, 21.595], [1.898, 3.294, 23.312], [1.925, 3.489, 21.141], [4.554, 5.019, 19.988], [7.154, 3.29, 23.32], [8.499, 4.894, 21.16], [9.874, 3.294, 23.516], [3.257, 6.576, 15.181], [9.915, 1.48, 20.155], [9.868, 10.29, 23.504], [7.108, 8.539, 25.27], [7.604, 3.499, 17.877], [1.898, 10.287, 23.311], [1.903, 6.789, 23.312], [7.21, 3.19, 21.133], [7.364, 6.71, 21.176], [4.293, 1.544, 25.324], [4.656, 8.408, 20.035], [3.151, 6.789, 24.9], [0.696, 5.119, 21.655], [1.783, 9.951, 17.905], [2.058, 6.754, 21.215], [6.252, 3.924, 19.311], [0.707, 10.289, 19.666], [9.292, 2.616, 16.591], [0.489, 5.044, 23.797], [3.889, 0.362, 17.376], [1.855, 8.542, 25.269], [8.823, 9.526, 14.866], [0.689, 8.585, 21.588], [8.402, 10.289, 24.9], [7.105, 1.544, 25.279], [9.798, 8.486, 19.946], [5.95, 8.701, 21.61], [4.295, 5.036, 25.319], [0.488, 8.543, 23.794], [5.737, 8.541, 23.8], [10.459, 8.779, 17.833], [4.268, 5.684, 17.658], [5.903, 6.776, 19.85], [1.147, 1.501, 21.553], [8.667, 6.874, 19.643], [0.253, 7.355, 15.219], [8.262, 2.419, 19.435], [7.32, 6.547, 15.773], [8.409, 7.619, 16.695], [5.583, 10.579, 17.56], [3.272, 2.384, 14.434], [1.196, 1.465, 17.708], [7.925, 6.578, 14.206], [3.799, 0.863, 14.919], [0.616, 6.741, 19.738], [7.162, 10.051, 14.316], [5.65, 7.253, 15.65], [6.237, 9.972, 15.903], [0.281, 3.369, 19.902], [9.87, 5.244, 19.875], [0.56, 2.72, 16.582], [5.943, 4.897, 21.649], [7.172, 4.853, 16.36], [1.037, 4.225, 17.134], [9.069, 4.712, 18.361], [3.673, 2.306, 12.606], [3.346, 3.391, 19.79], [2.572, 8.115, 17.243], [3.109, 9.792, 19.48], [4.043, 7.167, 16.821], [5.035, 8.414, 17.79], [8.72, 10.279, 19.686], [10.129, 8.717, 15.962], [3.225, 5.118, 21.574], [7.21, 1.25, 13.692], [5.965, 10.132, 19.33]]}, "run_times": ["melt and quench of 2 cells with the learned potential PET-MAD, 64 runs (174 atoms): 2,381 to 6,620 s each on 4 vCPUs (AMD EPYC, Intel Xeon).", "r²SCAN relaxation, 127 runs (174 atoms): 99 to 1,526 s each on 16 vCPUs (AMD EPYC, Intel Xeon).", "HSE06 single point, 4 runs (174 atoms): 614 to 946 s each on 16 vCPUs (AMD EPYC, Intel Xeon)."]}